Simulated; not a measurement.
{"series": "The cleavage of MnP-type crystals on (0 1 1)", "what_changes": "the crystal", "about": "These values are gathered from the members' own records, and the series may have further members that aren't given here. A pair of members is compared in the methods that have both. The methods disagree on it if two put it in opposite orders, each by more than any stated margin, and it's otherwise too close to tell if one is within that margin. Signs are counted likewise. A percentage is null where the mean size is within the margin. Agreement between methods doesn't show that they're right.", "quantities": [{"quantity": "the lowest relaxed work of separation, in J/m²", "methods_and_checks": ["The work of separation is the energy to part the crystal at a cut, per unit area, and so is the sum of the two new faces' energies. The rigid one moves the two sides apart with no atom relaxed, and the traction is its slope with the opening. r²SCAN relaxed a member in VASP 6.6.1 (a patched build), and any other functional is a single point on its structures, strained to its own lattice but for HSE06 and r²SCAN+rVV10. The main method missed its check against published measurements, most of them taken from abstracts or at second hand: Griffith's toughness was off by 64% (1.3 MPa√m) at the median of 12 measured planes of metallic crystals, and too low in 9, as plastic flow adds to the real one, and the order was right in 60% of the pairs whose measurements differ by over 30%. The plane of lowest toughness was one that is seen to cleave most readily in 36 of 47 crystals."], "members": [{"member": "NiSi", "note": "No wider cell was searched.", "r2SCAN": 3.46, "PBEsol": 3.78, "RPBE": 2.75, "r2SCAN+rVV10": 4.01}, {"member": "PtSi", "note": "No wider cell was searched. In r²SCAN this structure is unstable, or nearly so, even with no load: its lowest phonon is 0.87i THz at Γ, and its stiffness's least eigenvalue 54 GPa. So the values are those of a crystal that may distort only as far as its cell and symmetry allow. The real crystal is stable. ", "r2SCAN": 2.44, "PBEsol": 2.7, "RPBE": 1.876, "r2SCAN+rVV10": 3.01}], "agreement": {"margin": 0.03, "all methods": {"on_each_member's_sign": {"agree": 2, "disagree": 0}, "on_each_pair's_order": {"agree": 1, "disagree": 0}}, "PBEsol against r2SCAN": {"on_each_member's_sign": {"agree": 2, "disagree": 0}, "on_each_pair's_order": {"agree": 1, "disagree": 0}, "mean_difference": 0.29, "mean_absolute_difference_as_percent_of_the_mean_size": 9.8, "mean_absolute_difference_in_changes_between_members_as_percent_of_their_mean_size": 5.9}, "RPBE against r2SCAN": {"on_each_member's_sign": {"agree": 2, "disagree": 0}, "on_each_pair's_order": {"agree": 1, "disagree": 0}, "mean_difference": -0.637, "mean_absolute_difference_as_percent_of_the_mean_size": 21.6, "mean_absolute_difference_in_changes_between_members_as_percent_of_their_mean_size": 14.3}, "r2SCAN+rVV10 against r2SCAN": {"on_each_member's_sign": {"agree": 2, "disagree": 0}, "on_each_pair's_order": {"agree": 1, "disagree": 0}, "mean_difference": 0.56, "mean_absolute_difference_as_percent_of_the_mean_size": 19.0, "mean_absolute_difference_in_changes_between_members_as_percent_of_their_mean_size": 2.0}}}, {"quantity": "the rigid work of separation, in J/m²", "methods_and_checks": ["The work of separation is the energy to part the crystal at a cut, per unit area, and so is the sum of the two new faces' energies. The rigid one moves the two sides apart with no atom relaxed, and the traction is its slope with the opening. r²SCAN relaxed a member in VASP 6.6.1 (a patched build), and any other functional is a single point on its structures, strained to its own lattice but for HSE06 and r²SCAN+rVV10. The main method missed its check against published measurements, most of them taken from abstracts or at second hand: Griffith's toughness was off by 64% (1.3 MPa√m) at the median of 12 measured planes of metallic crystals, and too low in 9, as plastic flow adds to the real one, and the order was right in 60% of the pairs whose measurements differ by over 30%. The plane of lowest toughness was one that is seen to cleave most readily in 36 of 47 crystals."], "members": [{"member": "NiSi", "note": "No wider cell was searched.", "r2SCAN": 3.78, "PBEsol": 4.04, "RPBE": 3.01, "r2SCAN+rVV10": 4.33}, {"member": "PtSi", "note": "No wider cell was searched. In r²SCAN this structure is unstable, or nearly so, even with no load: its lowest phonon is 0.87i THz at Γ, and its stiffness's least eigenvalue 54 GPa. So the values are those of a crystal that may distort only as far as its cell and symmetry allow. The real crystal is stable. ", "r2SCAN": 2.87, "PBEsol": 3.06, "RPBE": 2.25, "r2SCAN+rVV10": 3.45}], "agreement": {"margin": 0.03, "all methods": {"on_each_member's_sign": {"agree": 2, "disagree": 0}, "on_each_pair's_order": {"agree": 1, "disagree": 0}}, "PBEsol against r2SCAN": {"on_each_member's_sign": {"agree": 2, "disagree": 0}, "on_each_pair's_order": {"agree": 1, "disagree": 0}, "mean_difference": 0.225, "mean_absolute_difference_as_percent_of_the_mean_size": 6.8, "mean_absolute_difference_in_changes_between_members_as_percent_of_their_mean_size": 7.7}, "RPBE against r2SCAN": {"on_each_member's_sign": {"agree": 2, "disagree": 0}, "on_each_pair's_order": {"agree": 1, "disagree": 0}, "mean_difference": -0.695, "mean_absolute_difference_as_percent_of_the_mean_size": 20.9, "mean_absolute_difference_in_changes_between_members_as_percent_of_their_mean_size": 16.5}, "r2SCAN+rVV10 against r2SCAN": {"on_each_member's_sign": {"agree": 2, "disagree": 0}, "on_each_pair's_order": {"agree": 1, "disagree": 0}, "mean_difference": 0.565, "mean_absolute_difference_as_percent_of_the_mean_size": 17.0, "mean_absolute_difference_in_changes_between_members_as_percent_of_their_mean_size": 3.3}}}, {"quantity": "the peak of the rigid traction, in GPa", "methods_and_checks": ["The work of separation is the energy to part the crystal at a cut, per unit area, and so is the sum of the two new faces' energies. The rigid one moves the two sides apart with no atom relaxed, and the traction is its slope with the opening. r²SCAN relaxed a member in VASP 6.6.1 (a patched build), and any other functional is a single point on its structures, strained to its own lattice but for HSE06 and r²SCAN+rVV10. The main method missed its check against published measurements, most of them taken from abstracts or at second hand: Griffith's toughness was off by 64% (1.3 MPa√m) at the median of 12 measured planes of metallic crystals, and too low in 9, as plastic flow adds to the real one, and the order was right in 60% of the pairs whose measurements differ by over 30%. The plane of lowest toughness was one that is seen to cleave most readily in 36 of 47 crystals."], "members": [{"member": "NiSi", "note": "No wider cell was searched.", "r2SCAN": 28.3, "PBEsol": 29.3, "RPBE": 24.1, "r2SCAN+rVV10": 29.6}, {"member": "PtSi", "note": "No wider cell was searched. In r²SCAN this structure is unstable, or nearly so, even with no load: its lowest phonon is 0.87i THz at Γ, and its stiffness's least eigenvalue 54 GPa. So the values are those of a crystal that may distort only as far as its cell and symmetry allow. The real crystal is stable. ", "r2SCAN": 23.2, "PBEsol": 24.2, "RPBE": 20.0, "r2SCAN+rVV10": 24.6}], "agreement": {"margin": 0.3, "all methods": {"on_each_member's_sign": {"agree": 2, "disagree": 0}, "on_each_pair's_order": {"agree": 1, "disagree": 0}}, "PBEsol against r2SCAN": {"on_each_member's_sign": {"agree": 2, "disagree": 0}, "on_each_pair's_order": {"agree": 1, "disagree": 0}, "mean_difference": 1.0, "mean_absolute_difference_as_percent_of_the_mean_size": 3.9, "mean_absolute_difference_in_changes_between_members_as_percent_of_their_mean_size": 0.0}, "RPBE against r2SCAN": {"on_each_member's_sign": {"agree": 2, "disagree": 0}, "on_each_pair's_order": {"agree": 1, "disagree": 0}, "mean_difference": -3.7, "mean_absolute_difference_as_percent_of_the_mean_size": 14.4, "mean_absolute_difference_in_changes_between_members_as_percent_of_their_mean_size": 19.6}, "r2SCAN+rVV10 against r2SCAN": {"on_each_member's_sign": {"agree": 2, "disagree": 0}, "on_each_pair's_order": {"agree": 1, "disagree": 0}, "mean_difference": 1.35, "mean_absolute_difference_as_percent_of_the_mean_size": 5.2, "mean_absolute_difference_in_changes_between_members_as_percent_of_their_mean_size": 2.0}}}]}